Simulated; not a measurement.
{"material": "P6₃/mmc Sm(0001) on Fm-3m TiN(100)", "family": "joints between two conductors", "design": {"substrate": "TiN", "film": "Sm", "fit": 1}, "method": "One abrupt interface between two stoichiometric slabs in vacuum, at 0 K, with the film strained to the substrate. Indices are on the axes of each space group's standard setting. Each crystal was relaxed beforehand in r²SCAN+rVV10 in VASP. The learned potential PET-MAD ranked its faces and endings, and with D3 chose the arrangement, and but for magnetic metals and some other magnets set the film's thinning and inner displacements and each slab's far face, which DFT holds as they are. r²SCAN+rVV10 in our DFT code (PAW, 480 eV, dipole correction) relaxed up to 6 Å on each side of the interface, and the same atoms of each slab alone, for up to three pairs of endings. The values are those of the pair with the highest work of separation less the cost of its two cuts, which is the potential's less what the bare slabs gain in DFT.", "check_against_measurements": {"summary": "The works were compared with published values for 30 pairs. The 6 pairs of solid elements, whose values rest on estimated surface energies, were 0.27 J/m² off (root mean square), but the 24 of a metal on a carbide, nitride or boride, mostly measured as liquid drops and then raised by 28% (the median by which the solid metals' calculated surface energies exceed their liquids' measured surface tensions), were 1.3 J/m² too high on average, and their differences hardly beat predicting none (1.15 against 1.26 J/m²). The work functions of 41 faces, nearly all of elements, were 0.31 eV off, and 0.11 eV too low on average. Works between other compounds, and the distance, are unchecked. About a fifth of the library was added after this comparison: most of its magnets, ordered alloys and semimetals, every crystal of over 24 atoms, and those with Pr, Nd or a noble gas.", "properties": {"work of separation": {"bar": "missed, with an error in a change of 1.18 J/m², against a bar of 0.45 and 1.44 for predicting no change", "least_change_taken_as_resolved": "1.45 J/m²"}, "contact potential": {"bar": "missed, with an error in a change of 0.41 eV, against a bar of 0.30 and 0.82 for predicting no change", "least_change_taken_as_resolved": "0.45 eV"}}}, "known_limit": "Where our DFT code holds a lanthanide's 4f shell in the core, it uses pslibrary's PAW files with an added f projector. That projector was set by agreement with VASP, so a repeat in VASP isn't wholly independent.", "warnings": ["The 4f electrons of Sm are held in the core, as for a trivalent atom, by pslibrary's PAW files with an added f projector that was set by agreement with VASP.", "Nothing tests how far the two crystals would react in time, or whether this interface could be grown. Other faces, endings or oxygen contents can give very different values."], "substrate": {"formula": "TiN", "space_group": "Fm-3m", "lattice_lengths_A": [4.233, 4.233, 4.233], "face": "(100)", "cells_in_the_ending": 1, "outer_planes_before_relaxing": "TiN, TiN at 2.1 Å", "on_the_relaxed_bare_face": "each element's outermost atom lies at a depth of 0.0 Å for N and 0.2 Å for Ti", "bare_work_function_eV": 2.83}, "film": {"formula": "Sm", "space_group": "P6_3/mmc", "lattice_lengths_A": [3.631, 3.631, 11.685], "face": "(0001)", "cells_in_the_ending": 1, "outer_planes_before_relaxing": "Sm, Sm at 2.9 Å", "note": "The lattice lengths are the unstrained crystal's, and the bare levels the strained film's.", "bare_work_function_eV": 3.43}, "fit": "5 cells of Sm(0001) on 6 of TiN(100), with [1-100] along [011], in 53.7 Å² and 92 atoms; the film is strained by −1.1% and −4.8% in the plane and +1.9% along its normal", "values": {"work_of_separation_J_per_m2": 2.28, "shortest_distance_across_A": 2.47, "contact_potential_eV": 0.6}, "standard_errors": {}, "definitions": {"work_of_separation_J_per_m2": "The energy to part the interface into two relaxed slabs, with the film still strained.", "shortest_distance_across_A": "The shortest distance between an atom of the substrate and one of the film.", "contact_potential_eV": "The film's work function less the substrate's, on the bare faces that join."}, "search": ["the learned potential PET-MAD, with D3's dispersion, relaxed 32 placings, and has a work of separation of 2.29 J/m² for this one", "TiN ends, before relaxing and in one cell of its face, in TiN, TiN at 2.1 Å", "Sm ends, before relaxing and in one cell of its face, in Sm, Sm at 2.9 Å", "the potential has no spin, and was given Y in place of Sm"], "other_endings": [], "bonding": "shortest distance across 2.47 Å (Sm–N, the film's atom first); contacts within 1.17 times their covalent radii and 0.7 Å of both atoms' shortest: Sm–N 11.2 per nm² at 2.47–3.15 Å, Sm–Ti 7.4 per nm² at 3.06–3.09 Å", "structure": {"cell_A": [[-5.986, 0.0, 0.0], [-2.993, -8.979, 0.0], [0.0, 0.0, 35.84]], "symbols": "Ti N Ti N Ti N Ti N Ti N Ti N Ti N Ti N Ti N Ti N Ti N Ti N Ti N Ti N Ti N Ti N Ti N Ti N Ti N Ti N Ti N Ti N Ti N Ti N Ti N Ti N Ti N Ti N Ti N Ti N Ti N Ti N Ti N Ti N Ti N Ti N Sm Sm Sm Sm Sm Sm Sm Sm Sm Sm Sm Sm Sm Sm Sm Sm Sm Sm Sm Sm", "substrate_atoms": 72, "positions_from_the_learned_potential_A": [[-4.49, -4.49, 7.16], [-5.98, -5.99, 6.97], [-5.99, -5.99, 9.16], [-4.49, -4.49, 9.14], [-4.49, -4.49, 11.24], [-5.99, -5.99, 11.27], [-5.99, -5.99, 13.38], [-4.49, -4.49, 13.36], [-4.49, -4.5, 15.49], [-5.99, -5.99, 15.48], [-5.99, -5.98, 17.51], [-4.49, -4.51, 17.63], [-4.49, -1.5, 7.16], [-5.98, -2.99, 6.97], [-5.99, -3.0, 9.16], [-4.49, -1.5, 9.14], [-4.49, -1.5, 11.24], [-5.99, -2.99, 11.27], [-5.99, -2.99, 13.38], [-4.49, -1.5, 13.36], [-4.49, -1.49, 15.49], [-5.98, -2.99, 15.46], [-5.96, -2.99, 17.49], [-4.49, -1.49, 17.66], [-7.48, -4.49, 7.16], [-2.99, -5.99, 6.97], [-3.0, -5.99, 9.16], [-7.48, -4.49, 9.14], [-1.5, -4.49, 11.24], [-2.99, -5.99, 11.27], [-2.99, -5.99, 13.38], [-7.48, -4.49, 13.36], [-1.5, -4.47, 15.5], [-2.99, -5.99, 15.48], [-2.99, -5.98, 17.51], [-1.5, -4.45, 17.64], [-1.5, -1.5, 7.16], [-2.99, -2.99, 6.97], [-3.0, -3.0, 9.16], [-1.5, -1.5, 9.14], [-1.5, -1.5, 11.24], [-2.99, -2.99, 11.27], [-2.99, -2.99, 13.38], [-1.5, -1.5, 13.36], [-1.5, -1.49, 15.48], [-3.0, -2.99, 15.46], [-3.01, -2.99, 17.49], [-1.49, -1.49, 17.73], [-4.49, -7.48, 7.16], [-2.99, -0.0, 6.97], [-3.0, -0.0, 9.16], [-4.49, -7.48, 9.14], [-4.49, -7.48, 11.24], [-2.99, -0.0, 11.27], [-5.99, -8.98, 13.38], [-4.49, -7.48, 13.36], [-4.49, -7.5, 15.5], [-5.99, -8.98, 15.46], [-3.01, -0.0, 17.49], [-4.49, -7.52, 17.64], [-7.48, -7.48, 7.16], [-5.98, -0.0, 6.97], [-0.0, -0.0, 9.16], [-7.48, -7.48, 9.14], [-7.48, -7.48, 11.24], [-0.0, -0.0, 11.27], [-3.0, -8.98, 13.38], [-7.48, -7.48, 13.36], [-7.48, -7.46, 15.49], [-8.97, -8.98, 15.46], [-8.96, -8.97, 17.49], [-7.48, -7.45, 17.63], [-3.57, -3.29, 28.87], [-1.51, -3.28, 26.02], [-2.49, -5.12, 23.05], [-1.5, -3.63, 20.05], [-6.56, -5.08, 28.87], [-4.5, -5.07, 26.02], [-5.48, -6.83, 23.06], [-4.5, -4.79, 20.07], [-6.56, -8.67, 28.87], [-4.5, -8.67, 26.02], [-2.46, -1.48, 22.97], [-4.5, -8.34, 20.06], [-3.57, -6.88, 28.87], [-7.49, -6.87, 26.02], [-8.45, -8.68, 23.12], [-7.49, -7.19, 20.08], [-0.57, -1.49, 28.87], [-4.5, -1.48, 26.02], [-5.46, -3.26, 23.12], [-4.55, -1.5, 20.07]], "relaxed_positions_A": [[-4.49, -4.49, 7.16], [-5.98, -5.99, 6.97], [-5.99, -5.99, 9.16], [-4.49, -4.49, 9.14], [-4.49, -4.49, 11.24], [-5.99, -5.99, 11.27], [-5.99, -5.98, 13.37], [-4.49, -4.49, 13.34], [-4.49, -4.5, 15.46], [-5.99, -5.99, 15.48], [-5.99, -5.98, 17.49], [-4.48, -4.51, 17.64], [-4.49, -1.5, 7.16], [-5.98, -2.99, 6.97], [-5.99, -3.0, 9.16], [-4.49, -1.5, 9.14], [-4.49, -1.5, 11.24], [-5.99, -2.99, 11.27], [-5.98, -2.99, 13.38], [-4.49, -1.5, 13.34], [-4.49, -1.5, 15.44], [-5.98, -2.99, 15.46], [-5.97, -2.98, 17.46], [-4.49, -1.5, 17.64], [-7.48, -4.49, 7.16], [-2.99, -5.99, 6.97], [-3.0, -5.99, 9.16], [-7.48, -4.49, 9.14], [-1.5, -4.49, 11.24], [-2.99, -5.99, 11.27], [-2.99, -5.99, 13.37], [-7.48, -4.49, 13.34], [-1.5, -4.49, 15.47], [-2.99, -5.99, 15.48], [-3.0, -5.99, 17.5], [-1.49, -4.45, 17.65], [-1.5, -1.5, 7.16], [-2.99, -2.99, 6.97], [-3.0, -3.0, 9.16], [-1.5, -1.5, 9.14], [-1.5, -1.5, 11.24], [-2.99, -2.99, 11.27], [-2.99, -3.0, 13.38], [-1.5, -1.5, 13.34], [-1.49, -1.5, 15.44], [-2.99, -2.99, 15.46], [-3.0, -2.99, 17.46], [-1.49, -1.5, 17.72], [-4.49, -7.48, 7.16], [-2.99, -0.0, 6.97], [-3.0, -0.0, 9.16], [-4.49, -7.48, 9.14], [-4.49, -7.48, 11.24], [-2.99, -0.0, 11.27], [-5.99, -8.98, 13.38], [-4.49, -7.48, 13.34], [-4.49, -7.48, 15.47], [-5.99, -8.98, 15.46], [-3.0, -0.01, 17.46], [-4.49, -7.52, 17.66], [-7.48, -7.48, 7.16], [-5.98, -0.0, 6.97], [-0.0, -0.0, 9.16], [-7.48, -7.48, 9.14], [-7.48, -7.48, 11.24], [-0.0, -0.0, 11.27], [-2.99, -8.98, 13.38], [-7.48, -7.48, 13.34], [-7.48, -7.48, 15.46], [-8.97, -8.98, 15.46], [-8.96, -8.99, 17.46], [-7.48, -7.46, 17.64], [-3.63, -3.29, 28.99], [-1.57, -3.28, 26.14], [-2.6, -5.09, 23.17], [-1.46, -3.59, 20.07], [-6.62, -5.08, 28.99], [-4.56, -5.07, 26.14], [-5.59, -6.84, 23.18], [-4.47, -4.82, 20.13], [-6.62, -8.67, 28.99], [-4.56, -8.66, 26.14], [-2.53, -1.48, 23.11], [-4.46, -8.38, 20.08], [-3.63, -6.88, 28.99], [-7.55, -6.87, 26.14], [-8.57, -8.67, 23.27], [-7.46, -7.16, 20.12], [-0.63, -1.49, 28.99], [-4.56, -1.48, 26.14], [-5.59, -3.26, 23.27], [-4.53, -1.5, 20.11]], "largest_force_eV_per_A": 0.056}, "run_times": ["structure search with the learned potential PET-MAD and D3 (92 atoms): 133 s on 16 vCPUs (AMD EPYC).", "r²SCAN+rVV10 relaxation of a slab in our DFT code, 3 runs (20 to 92 atoms): 43 to 301 s each on 16 vCPUs (AMD EPYC, Intel Xeon).", "r²SCAN+rVV10 single point of a slab in our DFT code, 3 runs (20 to 92 atoms): 22 to 214 s each on 16 vCPUs (AMD EPYC, Intel Xeon)."]}